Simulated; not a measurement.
{"formula": "CaZn2Sb2", "space_group": "P-3m1", "property": "point defect", "of": {"defect": "Ca vacancy"}, "method": {"name": "r²SCAN+rVV10 supercell at one k-point, searched from several starting structures in PBEsol, corrected for its size, and set against HSE06's band edges", "program": "VASP 6.6.1, with our DFT code for the band edges and the permittivity, and pydefect 0.10.1 for the correction"}, "notes": ["Charges from +2 to −2 were calculated, in a supercell of 50 atoms whose images lie 10.7 Å apart. There, at one mean-value k-point, away from Γ, VASP relaxed nine defect structures with PBEsol, and then, with r²SCAN+rVV10, the best at each charge that the defect held. A relaxation stops, often at its first step in the second functional, once it is predicted to gain under 4 meV more in the first or 8 meV in the second, and that gain is counted. One that runs out of steps may have up to 50 meV left. The size correction (after Kumagai and Oba) uses a static permittivity of 19 to 22 by axis, from our DFT code's perturbation theory with r²SCAN. That functional gives this crystal a direct gap of only 0.16 eV, so the permittivity is a rough one, from a coarse k-mesh that avoids the points of high symmetry.", "At a charge of 0 or above, the vacancy's holes can bond the anions around it in many ways. So further starting structures brought those anions together, or moved one towards the empty site. The most promising new structures, if any, were also relaxed in r²SCAN+rVV10, and count where it finds them clearly lower. A still lower one isn't ruled out.", "The remaining notes are on the crystal's structure and ground state.", "With spin–orbit coupling a gap in r²SCAN+rVV10 is usually too narrow, so it needn't be nearer the real one than the gap without."], "caution": "The crystal's structure or ground state is in some doubt; see the notes after the results.", "values": {"host_band_gap_eV": 0.5, "stable_charges": [0, -1, -2], "transition_levels": [{"charges": "0/-1", "above_valence_band_eV": 0.01, "below_conduction_band_eV": 0.49, "kind": "shallow acceptor"}, {"charges": "-1/-2", "above_valence_band_eV": 0.04, "below_conduction_band_eV": 0.47, "kind": "shallow acceptor"}], "formation_energy_with_fermi_level_at_valence_band_top_eV": {"0": 0.43, "-1": 0.44, "-2": 0.48}, "formation_energy_with_fermi_level_in_mid_gap_eV": -0.03, "growth_for_these_energies": {"favours_the_defect": "most", "chemical_potentials_from_elements_at_0_K_eV": {"Ca": -2.54}, "in_equilibrium_with": ["solid ZnSb from the Materials Project"]}, "opposite_growth": {"chemical_potentials_from_elements_at_0_K_eV": {"Ca": -2.07}, "in_equilibrium_with": ["solid Ca₄Zn₅₁ from the Materials Project", "solid Ca₁₁Zn₆Sb₁₂ (structure by analogy)"], "adds_to_formation_energy_eV": 0.47}}, "structure": {"cell": {"a": 4.42, "c": 7.413}, "sites": [["Ca", "1a", 0, 0, 0], ["Zn", "2d", "1/3", "2/3", 0.3684], ["Sb", "2d", "1/3", "2/3", 0.7422]], "relaxed_in": "r²SCAN+rVV10", "starting_structure": "a measured one from the Crystallography Open Database"}, "ground_state": {"method": "r²SCAN+rVV10", "program": "our DFT code", "energy_above_hull_meV_per_atom": 0, "magnetic_order": "none"}, "notes_on_the_results": {"notes": ["Aligned by the mean electrostatic potential, HSE06's valence-band top lies 0.13 eV below r²SCAN+rVV10's, and its conduction-band bottom 0.24 eV above r²SCAN+rVV10's, whose gap is 0.14 eV with the supercell's settings. Spin–orbit coupling is left out, and may narrow that gap by up to a few tenths of an eV. Unless it is said below, a deep level stays put while those edges move, so its depth changes by that edge's shift.", "The level (0/−1) is shallow: no deeper state of its hole was found by a search that began in PBEsol, and a hydrogen-like model with a calculated band mass of 0.27 free-electron masses binds it by under 0.01 eV. The level (−1/−2) is shallow: no deeper state of its hole was found by a search that began in PBEsol, and a hydrogen-like model with a calculated band mass of 0.27 free-electron masses binds it by roughly 0.038 eV.", "At a charge of −2, its 6 nearest Sb (at first 3.19 Å away) move about 0.1 Å inwards, and its 6 nearest Zn (at first 3.74 Å away) move about 0.05 Å inwards.", "With the Fermi level less than 0.27 eV below the conduction-band bottom its energy is below zero, so it would form until it had pushed the Fermi level back.", "The remaining notes are on the crystal's structure and ground state.", "In r²SCAN+rVV10, a gap as narrow as this crystal's is often half the real one, or less."], "on_the_method": {"known_error": "This sort of defect wasn't checked systematically, but donors' levels deeper than 0.1 eV were 0.4 eV from measured ones on average, and anion vacancies' 0.6 eV; formation energies were 0.5 eV off for Schottky and Frenkel pairs, nearly all in halides, and a like calculation of neutral oxygen vacancies was 0.8 eV off."}}, "run_times": {"this_property": ["Our DFT code, r²SCAN single point, 2 runs (5 atoms): 6 s (75 k-points) and 7 s (375 k-points) on 4 vCPUs (AMD EPYC).", "Our DFT code, r²SCAN single point with band energies, 3 runs (5 atoms, 240 k-points): from 7 s (bands at 3 k-points) to 18 s (bands at 139 k-points) on 4 vCPUs, summing to 33 s.", "Our DFT code, HSE06 single point (5 atoms, 144 k-points): 20 s on 16 vCPUs (AMD EPYC).", "Our DFT code, HSE06 single point with band energies (5 atoms, 144 k-points, bands at 4 k-points): 43 s on 16 vCPUs (AMD EPYC).", "Our DFT code, r²SCAN single point with band energies (5 atoms, 196 k-points, bands at 4 k-points): 7 s on 4 vCPUs (AMD EPYC).", "Our DFT code, r²SCAN DFPT permittivity and Born charges with their ground state (5 atoms, 75 k-points): 2.3 min on 4 vCPUs (AMD EPYC).", "Our DFT code, r²SCAN DFPT Γ-point phonons with their ground state (5 atoms, 75 k-points): 4.5 min on 4 vCPUs (AMD EPYC).", "pydefect, finite-size charge corrections, 5 runs: 2 to 3 s each on 4 vCPUs (AMD EPYC), summing to 11 s.", "Its runs, timed or not, include those on the perfect crystal, and any on an element, but not those behind its hull of competing phases."]}}